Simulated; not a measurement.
{"formula": "Rb2SmHoSe4", "space_group": "P2/m", "property": "band gap", "method": {"name": "HSE06, without phonons or spin–orbit coupling", "program": "our DFT code", "known_error": "In our tests on six semiconductors with 4f electrons in the core, HSE06's gap was narrower than the measured one, mostly an edge of absorption, by 0.35 eV on average and by up to 0.6."}, "notes": ["Real 4f levels can lie within the gap, and absorb light below it.", "Coordinates of k are in the reciprocal axes of the conventional cell.", "The remaining notes are on the crystal's structure and ground state.", "Sm and Ho are calculated as trivalent, with their 4f electrons held in the core, so those moments and levels are left out. Their PAW files are pslibrary's, regenerated with an added f projector that was set by agreement with VASP.", "Sm's empty 4f level may really lie below the conduction band, and narrow the gap."], "values": {"band_gap_eV": 2.66, "gap_type": "direct", "valence_top_at": "Γ", "conduction_bottom_at": "Γ", "least_direct_gap_eV": 2.66}, "structure": {"cell": {"a": 7.316, "b": 4.223, "c": 8.267, "beta": 107.14}, "sites": [["Rb", "1a", 0, 0, 0], ["Rb", "1e", 0.5, 0.5, 0], ["Sm", "1f", 0, 0.5, 0.5], ["Ho", "1g", 0.5, 0, 0.5], ["Se", "2m", 0.2391, 0, 0.7], ["Se", "2n", 0.273, 0.5, 0.3025]], "relaxed_in": "r²SCAN+rVV10", "starting_structure": "a calculated one from the Alexandria database"}, "ground_state": {"method": "r²SCAN+rVV10", "program": "our DFT code", "energy_above_hull_meV_per_atom": 3, "band_gap_eV": 2.19, "magnetic_order_without_4f_moments": "none"}, "notes_on_the_results": {"notes": ["The conduction bands are as low at the zone-boundary point k = (0.5, 0.5, −0.5), to within 0.01 eV."]}, "run_times": {"this_property": ["Our DFT code, HSE06 single point with band energies (8 atoms, 48 k-points, bands at 3 k-points): 2.6 min on 16 vCPUs (Intel Xeon)."]}}